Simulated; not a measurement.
{"series": "Loss of OH2 from MH2(OH2) as a neutral molecule, in the gas", "what_changes": "the central atom, M", "about": "These values are gathered from the members' own records, and the series may have further members that aren't given here. A pair of members is compared in the methods that have both. The methods disagree on it if two put it in opposite orders, each by more than any stated margin, and it's otherwise too close to tell if one is within that margin. Signs are counted likewise. A percentage is null where the mean size is within the margin. Agreement between methods doesn't show that they're right.", "quantities": [{"quantity": "the reaction's enthalpy at 298 K, in kJ/mol", "methods_and_checks": ["Single points, in Gaussian bases, on PBE0-D3(BJ) structures, with shared vibrational and spin–orbit terms. CCSD(T) is in a triple-zeta basis, with MP2's correction to quadruple zeta. A member may never have been made. The check that follows covers only the members that are marked as within it. On 25 measured binding enthalpies of neutral ligands (mostly CO on transition metals, and amines and ethers on group 13), ωB97M-V is off by a mean of 13 kJ/mol (12%), and misses the marks that were set beforehand."], "members": [{"member": "SiH2(OH2)", "ωB97M-V": 62.0, "PBE0-D3(BJ)": 68.3, "r²SCAN-D4": 69.7, "ωB97M(2)": 60.2, "CCSD(T)": 54.5}, {"member": "GeH2(OH2)", "ωB97M-V": 50.5, "PBE0-D3(BJ)": 54.1, "r²SCAN-D4": 60.4, "ωB97M(2)": 50.9, "CCSD(T)": 45.8}, {"member": "SnH2(OH2)", "ωB97M-V": 49.8, "PBE0-D3(BJ)": 50.7, "r²SCAN-D4": 56.8, "ωB97M(2)": 49.1, "CCSD(T)": 45.0}], "agreement": {"margin": 4.0, "all methods": {"on_each_member's_sign": {"agree": 3, "disagree": 0}, "on_each_pair's_order": {"agree": 2, "disagree": 0, "too_close_to_tell": 1}}, "PBE0-D3(BJ) against ωB97M-V": {"on_each_member's_sign": {"agree": 3, "disagree": 0}, "on_each_pair's_order": {"agree": 2, "disagree": 0, "too_close_to_tell": 1}, "mean_difference": 3.6, "mean_absolute_difference_as_percent_of_the_mean_size": 6.7, "mean_absolute_difference_in_changes_between_members_as_percent_of_their_mean_size": 44.3}, "r²SCAN-D4 against ωB97M-V": {"on_each_member's_sign": {"agree": 3, "disagree": 0}, "on_each_pair's_order": {"agree": 2, "disagree": 0, "too_close_to_tell": 1}, "mean_difference": 8.2, "mean_absolute_difference_as_percent_of_the_mean_size": 15.2, "mean_absolute_difference_in_changes_between_members_as_percent_of_their_mean_size": 23.8}, "ωB97M(2) against ωB97M-V": {"on_each_member's_sign": {"agree": 3, "disagree": 0}, "on_each_pair's_order": {"agree": 2, "disagree": 0, "too_close_to_tell": 1}, "mean_difference": -0.7, "mean_absolute_difference_as_percent_of_the_mean_size": 1.8, "mean_absolute_difference_in_changes_between_members_as_percent_of_their_mean_size": 18.0}, "CCSD(T) against ωB97M-V": {"on_each_member's_sign": {"agree": 3, "disagree": 0}, "on_each_pair's_order": {"agree": 2, "disagree": 0, "too_close_to_tell": 1}, "mean_difference": -5.67, "mean_absolute_difference_as_percent_of_the_mean_size": 10.5, "mean_absolute_difference_in_changes_between_members_as_percent_of_their_mean_size": 23.0}}}, {"quantity": "the length of the bond that breaks, in Å", "methods_and_checks": ["Relaxed in PBE0-D3(BJ), in the DFT code. On 33 measured gas-phase bond lengths, PBE0-D3(BJ) is off by a mean of 0.009 Å (0.5%), and passes the marks that were set beforehand."], "members": [{"member": "SiH2(OH2)", "PBE0-D3(BJ)": 2.063}, {"member": "GeH2(OH2)", "PBE0-D3(BJ)": 2.242}, {"member": "SnH2(OH2)", "PBE0-D3(BJ)": 2.455}]}]}